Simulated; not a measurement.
{"formula": "BaTe3", "space_group": "P-42_1m", "property": "infrared spectrum", "method": {"name": "r²SCAN+rVV10, from the harmonic vibrations at Γ and the Born charges, with the response to a field in r²SCAN", "program": "dft", "known_error": "In our tests of r²SCAN on 200 measured infrared and Raman lines of 41 crystals, half of the frequencies were within 1.6% and nine in ten within 7%, soft ones worst, but no intensity was compared with a measurement."}, "notes": ["By symmetry, the optical modes are 3A1 + 2B1, seen in Raman spectra alone; 3B2 + 6E, seen in both Raman and infrared spectra; and A2, seen in neither.", "Only a few kinds of bond are examined in naming a mode's motion, so it may also stretch others.", "The lines are at their harmonic, transverse frequencies. Stability away from Γ wasn't calculated. Intensities are areas, averaged over directions and for a mole of the formula as it's written. A relative one has the largest as 100, and is null where symmetry forbids the line. Brackets give the direction of the field that is absorbed. Only the main shares of the kinetic energy are given.", "The values leave out spin–orbit coupling.", "The remaining notes are on the crystal's structure and ground state.", "Without spin–orbit coupling, a narrow gap in r²SCAN+rVV10 of a compound of Sb, Te, Hg or Tl can be too wide as well as too narrow."], "structure": {"cell": {"a": 7.967, "c": 4.415}, "sites": [["Ba", "2a", 0, 0, 0], ["Te", "2c", 0, 0.5, 0.1175], ["Te", "4e", 0.2001, 0.7001, 0.4961]], "relaxed_in": "r²SCAN+rVV10", "starting_structure": "a calculated one from the Materials Project"}, "values": {"infrared_active_lines": 9, "strongest_line_cm-1": 84, "its_intensity_km_per_mol": 182, "total_intensity_km_per_mol": 579, "highest_polar_longitudinal_frequency_cm-1": 167, "lines": [{"frequency_cm-1": 43, "symmetry": "A1", "relative_intensity": null, "raman_active": true, "kinetic_energy": "Te 100%", "motion": "shifts Te₃ groups"}, {"frequency_cm-1": 47, "symmetry": "E (⊥ c)", "relative_intensity": 2, "raman_active": true, "kinetic_energy": "Te 61%, Ba 39%", "motion": "shifts Te₃ groups"}, {"frequency_cm-1": 62, "symmetry": "E (⊥ c)", "relative_intensity": 71, "raman_active": true, "kinetic_energy": "Ba 63%, Te 37%"}, {"frequency_cm-1": 64, "symmetry": "A1", "relative_intensity": null, "raman_active": true, "kinetic_energy": "Te 100%", "motion": "bends Te₃ groups"}, {"frequency_cm-1": 66, "symmetry": "B1", "relative_intensity": null, "raman_active": true, "kinetic_energy": "Ba 97%"}, {"frequency_cm-1": 67, "symmetry": "B2 (∥ c)", "relative_intensity": 6, "raman_active": true, "kinetic_energy": "Te 69%, Ba 31%"}, {"frequency_cm-1": 77, "symmetry": "E (⊥ c)", "relative_intensity": 19, "raman_active": true, "kinetic_energy": "Te 56%, Ba 44%"}, {"frequency_cm-1": 80, "symmetry": "B1", "relative_intensity": null, "raman_active": true, "kinetic_energy": "Te 97%", "motion": "turns Te₃ groups"}, {"frequency_cm-1": 84, "symmetry": "B2 (∥ c)", "relative_intensity": 100, "raman_active": true, "kinetic_energy": "Te 58%, Ba 42%"}, {"frequency_cm-1": 84, "symmetry": "E (⊥ c)", "relative_intensity": 7, "raman_active": true, "kinetic_energy": "Te 95%", "motion": "turns Te₃ groups"}, {"frequency_cm-1": 97, "symmetry": "A2", "relative_intensity": null, "raman_active": false, "kinetic_energy": "Te 100%", "motion": "turns Te₃ groups"}, {"frequency_cm-1": 102, "symmetry": "E (⊥ c)", "relative_intensity": 55, "raman_active": true, "kinetic_energy": "Te 79%, Ba 21%"}, {"frequency_cm-1": 144, "symmetry": "A1", "relative_intensity": null, "raman_active": true, "kinetic_energy": "Te 100%", "motion": "stretches Te–Te symmetrically"}, {"frequency_cm-1": 150, "symmetry": "B2 (∥ c)", "relative_intensity": 57, "raman_active": true, "kinetic_energy": "Te 99%", "motion": "stretches Te–Te symmetrically"}, {"frequency_cm-1": 166, "symmetry": "E (⊥ c)", "relative_intensity": 4, "raman_active": true, "kinetic_energy": "Te 99%", "motion": "stretches Te–Te antisymmetrically"}]}, "ground_state": {"method": "r²SCAN+rVV10", "program": "dft", "energy_above_hull_meV_per_atom": 0, "magnetic_order": "none"}, "notes_on_the_results": {"notes": ["The Born charges, as means over directions and each element's atoms, are 3.17 for Ba and −1.06 for Te. A line's dipole needn't follow from the mean Born charges, since their principal values run from −3.18 to 3.31 for Te."]}, "run_times": {"this_property": ["r²SCAN+rVV10 finite-difference Γ-point phonons with their ground state (8 atoms, 80 k-points): 48 s on 16 vCPUs (AMD EPYC).", "r²SCAN DFPT permittivity and Born charges with their ground state (8 atoms, 80 k-points, further k-points of its own for the field's response): 21 s on 16 vCPUs (AMD EPYC).", "Together these used 18 vCPU-minutes."]}}